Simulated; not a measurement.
{"fragment": "SiCl4", "formula": "SiCl4", "covered_by": "Cl*, 14 in the cell, or 9.1 a nm²", "face": "NbSi₂(10-12)", "about": "Part of a network of reactions for the thermal atomic layer deposition of NbSi2 on itself. The slab was cut from the crystal at rev-vdW-DF2's lattice (a = 4.810, c = 6.607 Å), and is 7.6 Å thick, with its lowest 52% of atoms held and Si outermost. In rev-vdW-DF2 it had the lowest surface energy, by only 1 to 3%, of 24 endings of 6 low-index faces that aren't polar, each in its smallest cell, at chemical potentials midway between those of the film's equilibria with its two neighbouring solids. In rev-vdW-DF2's tests of this slab with Cl, CO and an adatom, a finer k-mesh than the energies' moved an energy of adsorption by up to 0.006 eV (0.5%), a wider cell (where the site was the same) by 0.01 eV (1.0%), and more held layers by 0.03 eV (2.5%), where the percentages are of those energies' mean size.", "method": "Plane-wave PAW DFT in our DFT code. rev-vdW-DF2 made the structures and vibrations, from starts that learned potentials proposed, and r²SCAN+rVV10, optB88-vdW and RPBE are single points on those structures. optB88-vdW is close kin to rev-vdW-DF2, so their agreement shows little. RPBE has no dispersion, so it binds large fragments too weakly, to the slab and to each other. A star marks what is adsorbed. Energies are electronic, with no zero-point energy unless they say so. PET-MAD ran with D3 dispersion. The slab is Nb27Si60, with its lowest 45 atoms held, in a cell of 1.53 nm² by 30 Å, with a dipole correction. Its k-mesh is 2×2 shifted for structures and 3×3 shifted for energies, which are extrapolated from a Gaussian smearing of 0.2 eV. Each energy had a search for lower electronic states. rev-vdW-DF2's also tested for a magnet, and the other methods have spin only where it found one. In a bond or a structure the slab's atoms are marked (s) and the layer's (l), and z is from the slab's highest atom under the layer alone. Atoms count as bonded within 1.22 times the sum of their covalent radii plus 0.1 Å, and hollows of different stacking aren't told apart. Wavenumbers are with the slab held still, so by the reduced mass the stretch of a bond to one of its atoms is too low, by up to about half where that atom is much the lighter. The layer is held still too, so the stretch of a heavy atom's bond to one of its light atoms can be several times too low. The layer's copies are spectators, and whatever the equation names is added to them. Every structure has that same count, which stay whole on the slab but are arranged anew, and its energy is taken against the layer alone, as its own search arranged it, which needn't be the lowest way. What is added can squeeze the spectators into the rest of a small cell, which can cost more than on a wide face at this coverage. Only a metal atom that is added, bare or in a complex, may bond to spectators, and not if one of its ligands is their like. Any other bond to one counts as another species, and so as another step. Whether such a layer would form, or last at a process's temperature, isn't tested here.", "the_layer_alone_in_rev-vdW-DF2": {"copies_by_their_bonds": {"Cl to 1 Nb and 1 Si": 9, "Cl to 1 Si": 4, "Cl to 2 Nb": 1}, "it_rebuilds_the_face": "It moves atoms of the slab by up to about 1.6 Å."}, "known_errors": ["Against 9 binding energies of H, O and small molecules on Ru, Rh and Ir, derived from measurements, the mean absolute error was 0.33 eV (29% of the mean size) in rev-vdW-DF2, 0.49 (43%) in r²SCAN+rVV10, 0.33 (29%) in optB88-vdW and 0.29 (25%) in RPBE. In rev-vdW-DF2, all of them were too strong. RPBE's error is mostly that of NH₃ and two alkanes, which it binds too weakly or not at all. In rev-vdW-DF2, 7 differences between them of over 0.2 eV (0.61 on average) were 25% off, and 100% had the right sign. So rev-vdW-DF2 missed our pass mark (0.2 eV and 25%, with differences under 50% off and 85% right in sign). Trends between faces are barely tested. No measured case had a halogen, a precursor or a large ligand, or was on Mo or a compound.", "That check is of clean faces. Among spectators only two values were checked, water's binding among O on Ru and CO's barrier to burning among O on Rh (with 0.44 of a layer, against the measured 0.5), and the mean absolute error was 0.18 eV (20% of the mean size) in rev-vdW-DF2, 0.33 (37%) in r²SCAN+rVV10, 0.18 (21%) in optB88-vdW and 0.27 (30%) in RPBE. These are too few for a pass.", "A lower arrangement may exist. A fragment that is no step's reactant has seldom had such a start.", "Of 161 random states and tops on covered faces, a search twice as long from another seed found one lower by over 0.1 eV for 29 (18%), by 1.12 eV at most, and only a higher one for 25. It found one for 1 of the 2 that had none.", "In 14 random cases with no spin in the narrower cells, VASP's r²SCAN+rVV10 gave the saddles' heights over their two ends within 0.008 eV of this program's on average (1.0% of their mean size), and 0.04 eV at worst."], "search": "The learned potential PET-MAD relaxed 112 starts, and then 64 changes to the lowest. The starts brought the free molecule down onto the layer or into a hole in it, or took its poses from the clean face, so a lower form may lie behind a barrier. Another learned potential relaxed the lowest again. DFT relaxed 3 of the proposed structures.", "reaction": "SiCl4(g) → SiCl4*", "its_energy_eV": {"covered": {"rev-vdW-DF2": -0.37, "r²SCAN+rVV10": -0.39, "optB88-vdW": -0.52, "RPBE": 0.2, "range": "0.72 eV, 195% of their mean size (0.15 eV without RPBE)", "signs": "differ, but only by RPBE's"}, "clean": {"rev-vdW-DF2": -0.41, "r²SCAN+rVV10": -0.41, "optB88-vdW": -0.52, "RPBE": 0.22}}, "rise_from_the_clean_face_eV": {"rev-vdW-DF2": 0.04, "r²SCAN+rVV10": 0.02, "optB88-vdW": 0.0, "RPBE": -0.02, "range": "0.06 eV, of values near zero (0.04 eV without RPBE)", "signs": "too near zero to tell"}, "in_rev-vdW-DF2": {"bonded": "it lies clear of the slab", "bonded_on_the_clean_face": "no bond to the slab", "bonds_to_the_slab_Å": "none, and the nearest contact is 4.88 Å", "own_bonds_Å": {"Cl1–Si2": 2.04, "Si2–Cl3": 2.03, "Si2–Cl4": 2.04, "Si2–Cl5": 2.04}, "bader_charge_e": 0.01, "bader_charges_e": {"Cl1": -0.72, "Si2": 2.87, "Cl3": -0.72, "Cl4": -0.71, "Cl5": -0.71}, "work_function_eV": {"the_layer_alone": 5.4, "with_it": 5.37}, "wavenumbers_cm-1": "11 16 26 32 36 36 140 141 207 207 208 396 580 586 593", "to_the_nearest_spectators_Å": ["Cl1–Cl(l) 3.69", "Cl5–Cl(l) 3.71", "Cl4–Cl(l) 3.72"], "structure_Å": "Cl1 0.00 0.00 3.51; Si2 -1.81 0.13 4.44; Cl3 -1.52 0.38 6.44; Cl4 -2.88 -1.57 4.11; Cl5 -2.84 1.73 3.70; Cl(l) 0.71 -0.81 -0.02; Cl(l) -1.40 3.78 0.97; Cl(l) -1.45 -3.79 1.48"}, "doubts": ["Some of these results are doubtful; see the notes after them."], "notes_on_the_results": {"doubts": ["SiCl4*, with the layer, moves an atom of the slab by about 1.4 Å, so it doesn't simply lie on the face as that was cut."]}, "run_times": ["a search for a fragment's layers with the learned potential PET-MAD (107 atoms): 3,596 s on 16 vCPUs (AMD EPYC).", "anneals by molecular dynamics, and relaxations with a learned potential, and not DFT (101 atoms): 86 s on one shared H100.", "relaxations with a learned potential, and not DFT, 2 runs (101 to 106 atoms): 1 to 2 s each on one shared H100.", "rev-vdW-DF2 relaxation of a slab in our DFT code, 8 runs (101 to 106 atoms): 80 to 402 s each on 16 vCPUs (AMD EPYC, Intel Xeon).", "rev-vdW-DF2 single point on a slab in our DFT code, with a search for lower electronic states, 6 runs (101 to 106 atoms): 25 to 810 s each on 16 vCPUs (AMD EPYC, Intel Xeon).", "a search for a fragment's poses with the learned potential PET-MAD (92 atoms): 521 s on 16 vCPUs (AMD EPYC).", "a search for a fragment's poses among spectators with the learned potential PET-MAD (106 atoms): 786 s on 16 vCPUs (AMD EPYC).", "r²SCAN+rVV10 single point on a slab in our DFT code, with a search for lower electronic states, 3 runs (101 to 106 atoms): 160 to 294 s each on 16 vCPUs (AMD EPYC, Intel Xeon).", "optB88-vdW single point on a slab in our DFT code, with a search for lower electronic states, 3 runs (101 to 106 atoms): 57 to 93 s each on 16 vCPUs (AMD EPYC, Intel Xeon).", "RPBE single point on a slab in our DFT code, with a search for lower electronic states, 3 runs (101 to 106 atoms): 75 to 205 s each on 16 vCPUs (Intel Xeon).", "rev-vdW-DF2 force constants of an adsorbate by finite differences in our DFT code (106 atoms): 583 s on 16 vCPUs (AMD EPYC)."]}